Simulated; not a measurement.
{"material": "amorphous SiO₂/largely crystalline HfO₂ with an oxide layer of 50% B and 50% Zr", "family": "dipole layers between amorphous silica and largely crystalline hafnia", "design": {"dopant": "B", "codopant": "Zr", "share": 50}, "added_cations_1e14_per_cm2": {"B": 3.63, "Zr": 3.63}, "method": "Learned potentials made this structure. NEP89 quenched the two films, and PET-MAD relaxed them, and then, with every mass set to 25 u, melted the middle of the stack at 5000 K, held it at 3200 K for 4.5 ps, cooled it to 1400 K in 9 ps and then to 100 K, and relaxed it. r²SCAN at 500 eV (PAW, Γ point, dipole correction) then relaxed it for up to 12 steps, towards 0.12 eV/Å. Atoms tagged 0 stayed where the potentials put them, and those tagged 2 moved as one body. The undoped stacks' and crystalline oxides' values were calculated beforehand in the DFT code, with the same PAW files. A threshold shift is the vacuum step of a blank, which is the same stack with a layer of HfO₂, less this stack's.", "check_against_measurements": "This method missed its check: for six elements, differences between mean shifts were 0.32 V off, where 0.25 was allowed and predicting no change gives 0.44. That supports a large change's direction, and not its size. The other quantities are unchecked. No measured shift was compared for B. No measured shift was compared for Zr.", "limits": "There is no silicon channel, gate metal or fixed charge, and the layer was put at the interface by hand. The potentials have no explicit long-range electrostatics. PET-MAD's energies favour large dipoles more than r²SCAN's do, so it probably exaggerates differences between layers. The slab's free faces can set its gap. The melt's height is fixed by an assumed volume for each oxide, which the added thickness mostly repeats.", "note": "This is one small glass. Its step scatters from glass to glass by 0.6 to 1.2 V, depending on the layer, so only the mean of many is a prediction. A state's shares are as the DFT code divides it among the atoms, and another division would give other shares.", "zero_of_the_shifts": "The blank only adds HfO₂ to HfO₂, which should shift nothing, yet its vacuum step lies 0.26 ± 0.05 V from that of the stack with no layer, for an unknown cause. So the zero of these shifts is unsure by about that much, and those from the blank were mostly more negative than the measured ones. This layer's mean shift is negative from the blank and positive from the stack with no layer, so the calculation doesn't show which way it moves a threshold.", "threshold_shift_of_all_cells_V": {"mean": -0.126, "standard_error": 0.064, "cells": 127, "mean_from_the_stack_with_no_layer": 0.138}, "r2SCAN": {"vacuum_step_hafnia_less_silica_eV": -1.07, "slab_gap_eV": 4.257, "highest_filled_state_shares": {"Si": 0.0, "O": 0.95, "Hf": 0.02, "Zr": 0.0, "B": 0.02}, "lowest_empty_state_shares": {"Si": 0.0, "O": 0.39, "Hf": 0.59, "Zr": 0.01, "B": 0.0}, "threshold_shift_V": -0.456, "largest_force_left_eV_per_angstrom": 0.26, "dopants": {"B": {"effective_coordination_number": 2.94, "oxygen_bond_angstrom": 1.376, "share_of_its_oxygens_on_Si": 0.18, "share_of_its_oxygens_on_Hf": 0.73}, "Zr": {"effective_coordination_number": 4.96, "oxygen_bond_angstrom": 2.055, "share_of_its_oxygens_on_Si": 0.53, "share_of_its_oxygens_on_Hf": 0.47}}, "Si_O_Si_bridges": 40, "oxygens_on_one_Si": 16, "O_O_bonds": 0}, "structure_from_the_learned_potentials": {"cell_angstrom": [10.5, 10.5, 29.0], "elements": "Si Si O O Si O Si O Si Si O O O O O O Si O O Si O O Si O O O O O Si O O O O Si O O Si Si O O Si O Si Si O O Si Si O O O O O O Si O O O O O O O Si O O Si O Si Si O O Si O O O Hf Hf O Hf Hf O Hf Hf O O O O O O Hf O O O O O O O O O Hf Hf O O O Hf Hf O O O Hf O O O O Hf O Hf O O Hf Hf O Hf Hf Hf Hf O O O O O Hf O Hf O O O O O Hf O O O Hf Zr O O B B B O O O O O B O O O Zr O O O O Zr Zr", "tags": "1010111100011110001000011011000000011001111000111010100111000110000100011122122211121221221112212221211211121222212111221211212111222211212111221111111111111111111111", "positions_angstrom": [[9.368, 3.097, 11.545], [3.743, 7.962, 6.17], [3.984, 5.828, 14.96], [6.683, 7.696, 8.065], [8.197, 5.85, 11.083], [1.171, 7.781, 9.514], [7.209, 8.893, 14.731], [2.732, 5.636, 9.233], [7.82, 4.75, 7.223], [2.595, 2.684, 7.499], [5.491, 1.182, 6.336], [8.782, 8.601, 14.426], [0.731, 5.82, 20.205], [6.671, 9.802, 13.513], [6.039, 10.285, 10.648], [7.615, 5.301, 8.741], [2.109, 6.927, 8.479], [10.08, 1.79, 8.336], [6.722, 6.483, 10.577], [6.416, 6.373, 8.949], [4.412, 10.348, 8.298], [3.906, 3.559, 7.818], [4.159, 0.345, 6.762], [8.909, 1.36, 11.403], [3.409, 2.585, 19.04], [9.396, 4.462, 7.059], [3.04, 1.26, 14.02], [4.085, 1.447, 10.31], [6.806, 7.455, 6.453], [1.114, 6.364, 7.347], [6.284, 1.548, 8.833], [2.072, 2.208, 8.935], [2.573, 7.153, 5.318], [4.028, 4.717, 8.939], [5.128, 5.672, 8.286], [0.104, 3.15, 10.503], [10.035, 7.965, 9.598], [6.64, 1.864, 7.267], [7.368, 5.939, 6.197], [4.028, 3.487, 14.349], [10.032, 9.664, 14.381], [8.265, 4.176, 11.017], [10.047, 0.042, 11.334], [9.496, 8.738, 6.525], [3.752, 9.564, 5.87], [1.523, 3.654, 6.826], [4.277, 2.717, 11.28], [0.634, 1.96, 9.554], [4.477, 4.047, 10.355], [0.493, 5.216, 5.13], [6.804, 4.742, 14.339], [6.892, 3.44, 6.99], [9.613, 0.479, 15.174], [9.544, 8.254, 8.086], [1.056, 6.641, 5.755], [9.373, 6.64, 10.242], [9.54, 9.254, 10.499], [0.759, 8.927, 15.09], [3.296, 7.754, 7.734], [2.926, 1.389, 6.609], [8.011, 1.134, 6.87], [3.018, 2.882, 12.294], [3.728, 0.526, 15.373], [10.473, 7.84, 5.573], [5.292, 7.533, 5.837], [9.605, 1.288, 6.842], [10.063, 10.273, 6.46], [5.191, 0.565, 9.534], [0.107, 3.94, 6.122], [7.954, 8.522, 5.983], [10.096, 2.412, 5.733], [6.736, 6.018, 15.316], [2.549, 8.093, 19.578], [1.15, 4.307, 18.566], [1.858, 4.097, 22.053], [8.578, 0.596, 23.435], [7.08, 2.301, 18.501], [4.576, 7.602, 21.86], [3.331, 0.598, 23.445], [5.992, 2.348, 22.334], [8.257, 5.89, 15.975], [9.869, 3.954, 19.727], [9.39, 1.882, 16.462], [9.828, 4.1, 21.849], [3.882, 9.402, 15.32], [9.827, 0.599, 21.853], [4.627, 2.351, 23.811], [5.535, 9.329, 20.145], [4.577, 0.602, 21.857], [0.744, 5.848, 22.335], [0.23, 1.438, 17.965], [6.362, 7.457, 14.614], [5.718, 2.386, 20.25], [9.826, 7.599, 21.85], [1.857, 7.6, 22.055], [0.61, 9.387, 20.076], [9.875, 2.351, 23.809], [7.435, 9.349, 23.859], [7.434, 5.844, 23.864], [6.915, 9.449, 18.249], [5.992, 9.348, 22.337], [7.393, 2.58, 16.369], [7.008, 9.365, 16.249], [2.184, 2.348, 23.87], [9.414, 7.634, 19.633], [4.325, 0.836, 19.697], [3.061, 5.508, 19.471], [2.185, 9.349, 23.869], [2.584, 7.224, 16.82], [3.329, 7.598, 23.446], [7.106, 0.598, 22.043], [4.577, 4.106, 21.859], [1.857, 0.598, 22.056], [2.835, 1.098, 16.592], [0.744, 2.348, 22.338], [0.324, 5.957, 14.846], [4.573, 4.122, 19.732], [8.325, 0.69, 17.985], [9.876, 9.344, 23.809], [8.58, 7.595, 23.436], [9.754, 0.718, 19.641], [7.433, 2.346, 23.858], [0.774, 7.318, 16.202], [4.448, 7.594, 19.695], [0.743, 9.347, 22.338], [1.883, 2.704, 17.269], [7.107, 4.098, 22.044], [8.73, 3.828, 18.026], [8.473, 2.302, 19.991], [10.307, 7.484, 17.901], [7.103, 7.596, 22.051], [3.329, 4.098, 23.446], [9.876, 5.846, 23.806], [8.58, 4.096, 23.434], [8.662, 5.692, 19.786], [5.735, 0.709, 18.294], [4.626, 5.849, 23.821], [7.637, 7.534, 18.48], [2.184, 5.849, 23.866], [4.313, 7.59, 16.068], [0.504, 2.316, 20.32], [5.608, 5.934, 20.13], [4.628, 9.351, 23.815], [5.99, 5.846, 22.342], [6.889, 0.75, 12.239], [10.33, 10.093, 12.832], [0.337, 3.113, 16.001], [3.298, 2.519, 13.596], [3.608, 4.572, 15.258], [1.946, 9.289, 19.611], [7.617, 1.933, 13.68], [6.043, 4.072, 18.346], [8.575, 6.136, 12.646], [0.775, 0.657, 10.511], [9.796, 3.497, 13.034], [1.713, 5.27, 19.379], [5.205, 1.175, 15.345], [5.871, 6.079, 16.682], [2.989, 4.125, 16.371], [9.27, 5.077, 14.165], [5.043, 8.247, 17.891], [8.524, 9.468, 19.741], [5.547, 2.31, 12.248], [2.64, 10.413, 19.332], [7.49, 5.544, 18.046], [6.225, 2.728, 14.716]]}, "structure_after_r2SCAN": {"cell_angstrom": [10.5, 10.5, 29.0], "elements": "Si Si O O Si O Si O Si Si O O O O O O Si O O Si O O Si O O O O O Si O O O O Si O O Si Si O O Si O Si Si O O Si Si O O O O O O Si O O O O O O O Si O O Si O Si Si O O Si O O O Hf Hf O Hf Hf O Hf Hf O O O O O O Hf O O O O O O O O O Hf Hf O O O Hf Hf O O O Hf O O O O Hf O Hf O O Hf Hf O Hf Hf Hf Hf O O O O O Hf O Hf O O O O O Hf O O O Hf Zr O O B B B O O O O O B O O O Zr O O O O Zr Zr", "tags": "1010111100011110001000011011000000011001111000111010100111000110000100011122122211121221221112212221211211121222212111221211212111222211212111221111111111111111111111", "positions_angstrom": [[9.396, 3.25, 11.481], [3.743, 7.962, 6.17], [3.072, 6.115, 14.818], [6.683, 7.696, 8.065], [8.091, 5.905, 11.165], [1.145, 7.76, 9.521], [6.903, 9.036, 14.582], [2.728, 5.632, 9.225], [7.82, 4.75, 7.223], [2.595, 2.684, 7.499], [5.491, 1.182, 6.336], [8.495, 8.68, 14.508], [-0.217, 6.178, 19.966], [6.641, 10.121, 13.428], [6.064, 10.466, 10.739], [7.615, 5.301, 8.741], [2.109, 6.927, 8.479], [10.08, 1.79, 8.336], [6.647, 6.505, 10.566], [6.416, 6.373, 8.949], [4.412, 10.348, 8.298], [3.906, 3.559, 7.818], [4.159, 0.345, 6.762], [8.87, 1.509, 11.429], [2.498, 2.977, 18.72], [9.396, 4.462, 7.059], [2.192, 1.524, 13.831], [4.033, 1.442, 10.269], [6.806, 7.455, 6.453], [1.114, 6.364, 7.347], [6.284, 1.548, 8.833], [2.072, 2.208, 8.935], [2.573, 7.153, 5.318], [4.028, 4.717, 8.939], [5.128, 5.672, 8.286], [0.076, 3.267, 10.384], [10.007, 7.99, 9.618], [6.64, 1.864, 7.267], [7.368, 5.939, 6.197], [3.167, 3.787, 14.093], [9.676, 9.817, 14.379], [8.21, 4.23, 10.977], [9.953, 0.124, 11.328], [9.496, 8.738, 6.525], [3.752, 9.564, 5.87], [1.523, 3.654, 6.826], [4.071, 2.735, 11.209], [0.624, 2.008, 9.551], [4.456, 4.045, 10.343], [0.493, 5.216, 5.13], [5.719, 4.996, 14.023], [6.892, 3.44, 6.99], [9.104, 0.644, 15.028], [9.544, 8.254, 8.086], [1.056, 6.641, 5.755], [9.288, 6.74, 10.363], [9.545, 9.351, 10.426], [0.42, 9.217, 15.179], [3.296, 7.754, 7.734], [2.926, 1.389, 6.609], [8.011, 1.134, 6.87], [2.677, 2.915, 11.987], [2.939, 0.818, 15.169], [10.473, 7.84, 5.573], [5.292, 7.533, 5.837], [9.605, 1.288, 6.842], [10.063, 10.273, 6.46], [5.188, 0.586, 9.544], [0.107, 3.94, 6.122], [7.954, 8.522, 5.983], [10.096, 2.412, 5.733], [6.154, 6.243, 14.882], [1.624, 8.575, 19.377], [0.214, 4.688, 18.292], [0.874, 4.494, 21.806], [7.594, 0.993, 23.188], [6.163, 2.686, 18.267], [3.592, 7.999, 21.612], [2.347, 0.995, 23.197], [5.008, 2.744, 22.087], [7.579, 5.894, 15.639], [8.929, 4.332, 19.481], [8.388, 2.107, 16.054], [8.844, 4.497, 21.601], [3.169, 9.697, 15.137], [8.843, 0.996, 21.605], [3.643, 2.748, 23.564], [4.525, 9.737, 19.908], [3.593, 0.999, 21.609], [-0.24, 6.245, 22.087], [-0.684, 1.823, 17.631], [6.053, 7.701, 14.161], [4.747, 2.773, 19.982], [8.842, 7.996, 21.602], [0.873, 7.997, 21.807], [-0.33, 9.831, 19.84], [8.891, 2.748, 23.561], [6.451, 9.746, 23.611], [6.45, 6.241, 23.616], [6.093, 9.789, 17.968], [5.008, 9.745, 22.089], [6.43, 2.93, 16.205], [6.428, 9.563, 16.016], [1.2, 2.745, 23.623], [8.51, 7.981, 19.404], [3.451, 1.166, 19.446], [2.102, 5.862, 19.269], [1.201, 9.746, 23.622], [2.059, 7.48, 16.922], [2.345, 7.995, 23.199], [6.122, 0.995, 21.796], [3.593, 4.502, 21.612], [0.873, 0.995, 21.809], [2.045, 1.403, 16.396], [-0.24, 2.745, 22.091], [-0.03, 6.234, 14.888], [3.649, 4.527, 19.482], [7.436, 1.078, 17.702], [8.892, 9.741, 23.562], [7.597, 7.992, 23.188], [8.853, 1.106, 19.347], [6.45, 2.743, 23.61], [0.255, 7.597, 16.248], [3.496, 7.985, 19.415], [-0.241, 9.744, 22.09], [1.037, 2.952, 17.141], [6.123, 4.495, 21.797], [7.802, 4.179, 17.813], [7.542, 2.655, 19.756], [9.55, 7.807, 17.759], [6.12, 7.993, 21.804], [2.345, 4.495, 23.198], [8.892, 6.242, 23.558], [7.596, 4.492, 23.186], [7.733, 6.054, 19.531], [4.868, 1.049, 18.048], [3.642, 6.246, 23.573], [6.839, 7.876, 18.185], [1.2, 6.246, 23.618], [3.611, 7.859, 15.843], [-0.421, 2.7, 20.048], [4.634, 6.333, 19.898], [3.644, 9.748, 23.568], [5.006, 6.243, 22.095], [6.856, 1.088, 12.256], [10.07, 10.116, 12.826], [-0.795, 3.547, 15.716], [2.592, 2.729, 13.354], [2.698, 4.831, 15.018], [1.008, 9.764, 19.39], [7.317, 2.352, 13.866], [5.136, 4.501, 18.101], [8.268, 6.058, 12.752], [0.721, 0.768, 10.593], [9.872, 3.658, 12.932], [0.764, 5.621, 19.145], [4.409, 1.491, 15.064], [5.25, 6.522, 16.236], [1.984, 4.339, 16.062], [9.15, 5.011, 14.307], [4.321, 8.578, 17.663], [7.609, 9.846, 19.469], [5.258, 2.418, 12.308], [1.67, 10.902, 19.091], [6.651, 5.889, 17.718], [5.475, 3.037, 14.444]]}, "run_times": ["melt and quench of 2 cells with the learned potential PET-MAD, 64 runs (166 atoms): 2,030 to 6,661 s each on 4 vCPUs (AMD EPYC, Intel Xeon).", "r²SCAN relaxation, 127 runs (166 atoms): 93 to 760 s each on 16 vCPUs (AMD EPYC, Intel Xeon).", "HSE06 single point, 4 runs (166 atoms): 392 to 608 s each on 16 vCPUs (AMD EPYC)."]}